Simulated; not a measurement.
{"formula": "C3H6ClNO", "space_group": "P2_1/c", "property": "Bader charges", "method": {"name": "r²SCAN+rVV10, with Bader's analysis of the density", "program": "our DFT code", "known_error": "In our tests on over 100 crystals, our DFT code's and VASP's mean charges of an element differed by 0.01 e in the median, and by about 0.3 e at most, in perchlorates, where our DFT code's match a calculation with all the electrons."}, "notes": ["Sites are numbered by element in the order of the structure's list, and are given only where an element's atoms differ by 0.05 e or more.", "A Bader charge is not an oxidation state: in a salt it's usually smaller, and in an alloy it also counts how the atoms share the space.", "Our own script averages the atoms' charges, and gives any maximum of the density on a bond between two like atoms of a non-metal or metalloid to those atoms.", "The remaining notes are on the crystal's structure and ground state.", "In a crystal of molecules, the gap in r²SCAN+rVV10 was typically 35 to 45% narrower than by G₀W₀ in our tests."], "caution": "The crystal's structure or ground state is in some doubt; see the notes after the results.", "structure": {"cell": {"a": 6.554, "b": 8.093, "c": 9.057, "beta": 102.72}, "sites": [["C", "4e", 0.0297, 0.1316, 0.3016], ["C", "4e", 0.2402, 0.1156, 0.4091], ["C", "4e", 0.3495, 0.2196, 0.9409], ["H", "4e", 0.0491, 0.5134, 0.2232], ["H", "4e", 0.0406, 0.1916, 0.1962], ["H", "4e", 0.2266, 0.0548, 0.5141], ["H", "4e", 0.337, 0.0356, 0.3542], ["H", "4e", 0.4141, 0.2632, 0.1686], ["H", "4e", 0.4875, 0.5763, 0.3874], ["O", "4e", 0.3595, 0.1238, 0.8344], ["N", "4e", 0.4336, 0.1852, 0.0843], ["Cl", "4e", 0.1437, 0.7404, 0.6162]], "relaxed_in": "r²SCAN+rVV10", "starting_structure": "a measured one from the Crystallography Open Database"}, "values": {"mean_charges_e": {"C": 0.55, "H": 0.22, "O": -1.27, "N": -1.37, "Cl": -0.32}, "charges_of_unlike_sites_e": {"C1": 0.1, "C2": 0.0, "C3": 1.55, "H1": 0.11, "H2": 0.09, "H3": 0.05, "H4": 0.06, "H5": 0.5, "H6": 0.51}, "mean_basin_volumes_Å3": {"C": 7.5, "H": 4.9, "O": 16.4, "N": 17.3, "Cl": 31.0}}, "ground_state": {"method": "r²SCAN+rVV10", "program": "our DFT code", "energy_above_hull_meV_per_atom": 199, "magnetic_order": "none"}, "notes_on_the_results": {"notes": ["The remaining notes are on the crystal's structure and ground state.", "Its volume ends 7% smaller than in the measured structure from which it began. The calculation leaves out thermal and zero-point expansion.", "Learned potentials relaxed some other structures of this formula and put them higher, and DFT didn't calculate them, so one may still be lower."]}, "run_times": {"this_property": ["Our DFT code, r²SCAN+rVV10 single point with Bader charges (48 atoms, 90 k-points): 23 s on 16 vCPUs (AMD EPYC)."]}}